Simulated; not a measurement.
{"formula": "Pu2SeF4", "space_group": "R-3m", "property": "relaxed structure and formation energy", "method": {"name": "r²SCAN", "program": "dft", "known_error": "On compounds of Pa to Cm in our tests, with or without rVV10, it missed over 50 measured formation enthalpies by 0.07 to 0.08 eV per atom and 147 volumes by 2.2% on average."}, "notes": ["A learned potential took the relaxation's first steps, and DFT finished it. No distortion of lower symmetry was looked for, except any that an order of spins or orbitals brings, so the crystal may be unstable against one.", "The values with spin–orbit coupling rest on a further run, with no atom moved and the spins started along c. All the others leave it out. With Pa to Cm we haven't tested the coupling's effect on the formation energy against measurement, and it can differ much between functionals and between programs.", "The hull is built from a list of measured and predicted phases of these elements, in the same method. Most of those were relaxed by a learned potential and then loosely by DFT, which in a few left the potential's cell as it was.", "In our tests the cohesive energies of Th to Cm missed by up to 1 eV per atom.", "The density takes Pu's mass number as 244.", "A label such as F1 counts that element's sites, in the structure's order.", "Our list of phases has no other structure of this formula, so none was compared.", "A partly filled 5f shell has several states in r²SCAN, and a calculation can end in one that is up to 0.1 eV per atom above the lowest, with another gap and another ranking of the magnetic orders.", "The moments on plutonium are the spins alone, without the orbital moment, which opposes the spin and is usually as large or larger. The real moments on plutonium, and their order, may be quite different, or they may vanish. With five 5f electrons plutonium's real moment is about 1 μB at most, and with six it is zero, so a larger spin here doesn't mean a larger real moment.", "Plutonium has no stable isotope, so this crystal is radioactive.", "Its two gaps alone don't show whether spin–orbit coupling has inverted the bands.", "With spin–orbit coupling a gap in r²SCAN is usually too narrow, unless the bands are inverted, so it needn't be nearer the real one than the gap without.", "r²SCAN can choose the wrong magnetic order, or give one to a crystal that really has none."], "caution": "Some of these results are doubtful; see the notes after them.", "structure": {"cell": {"a": 4.124, "c": 22.682}, "sites": [["Pu", "6c", 0, 0, 0.2434], ["Se", "3a", 0, 0, 0], ["F", "6c", 0, 0, 0.1383], ["F", "6c", 0, 0, 0.4308]], "relaxed_in": "r²SCAN", "before_relaxation": {"source": "a calculated one from the Alexandria database", "space_group": "R-3m", "cell": {"a": 4.131, "c": 22.778}, "sites": [["Pu", "6c", 0, 0, 0.2447], ["Se", "3a", 0, 0, 0], ["F", "6c", 0, 0, 0.1396], ["F", "6c", 0, 0, 0.4298]]}}, "values": {"formation_energy_eV_per_atom": -3.656, "energy_above_hull_meV_per_atom": 5, "cohesive_energy_eV_per_atom": 5.44, "band_gap_eV": 0.39, "gap_is_direct": true, "least_direct_gap_eV": 0.39, "density_g_per_cm3": 9.59, "volume_Å3_per_atom": 15.91, "magnetic_order": "ferromagnetic", "kind_of_order_is_decided_in_this_method": false, "net_moment_μB_per_formula_unit": 10.0, "formation_energy_with_spin_orbit_eV_per_atom": -3.617, "band_gap_with_spin_orbit_eV": 0.21, "dimensions_of_bonding": 3, "is_polar": false, "nearest_neighbours_Å": {"Pu–F": 2.39, "Pu–Se": 3.13}, "neighbours": {"Pu": "7 F (4 at 2.39 and 3 at 2.62 Å) and 3 Se at 3.13 Å", "Se": "6 Pu at 3.13 Å", "F1": "4 Pu (1 at 2.39 and 3 at 2.62 Å)", "F2": "3 Pu at 2.39 Å"}, "lowest_mixture_of_other_formulas": [{"formula": "PuF3", "space_group": "P6_3cm", "share_of_atoms": 0.762, "formation_energy_eV_per_atom": -4.194, "structure_is_by_analogy": true}, {"formula": "Pu2Se3", "space_group": "Pnma", "share_of_atoms": 0.238, "formation_energy_eV_per_atom": -1.955, "structure_is_from": "the Materials Project"}], "energy_above_that_mixture_meV_per_atom": 5}, "notes_on_the_results": {"notes": ["Another state ties with parallel spins, which are shown by convention.", "Through its 3 Se and 7 F, Pu shares faces with 6 Pu, edges with 6 Pu, and corners with 3 Pu.", "The formation energy is relative to distorted δ-Pu (not its usual form, antiferromagnetic in r²SCAN, unlike the real metal), trigonal Se and F₂ molecules.", "The relaxed crystal is itself among the listed phases, one built by analogy with a form of Ce₂SeF₄.", "The magnetic order is undecided, since the lowest states are too close to rank with confidence.", "Its orbitals stay ordered only under a strain of 1.5%, more than they cause, so that was kept, and its energy is a little above its minimum.", "A distortion to a lower symmetry strains the crystal by up to 1.1%, which is averaged out in the structure that is given. Before that averaging, Pu has 7 F at 2.36 to 2.63 Å.", "The band gap is direct, at Γ. Both edges of the gap belong to the majority spin. r²SCAN puts the filled 5f levels of plutonium too high and the empty ones too low, so the real gap may be much wider than r²SCAN's, as it was by 1.5 to 2 eV in our tests of three dioxides.", "A run with spin–orbit coupling can settle in several states, so it was started both afresh and from the saved density of a run without the coupling. The start from the density gives the values with the coupling, since it ended 9 meV per Pu atom below the fresh start, which had a gap of 0.24 eV. These starts can't rule out a still lower state. Each run that read the density was on the DFT code, and its time includes a repeat of the run that saved it."]}, "run_times": {"relaxation_and_ground_state": ["The learned potential PET-OMat, first guess at the structure, which DFT may not use (7 atoms): 9 s on 4 vCPUs (AMD EPYC).", "r²SCAN single point, 18 runs (spin-polarised): from 22 s (7 atoms, 100 k-points) to 8.1 min (7 atoms, 324 k-points) on 4 vCPUs (Intel Xeon), summing to 43 min.", "r²SCAN single point, 14 runs (spin-polarised): from 10 s (14 atoms, 128 k-points, light settings) to 3.7 min (7 atoms, 392 k-points) on 16 vCPUs, summing to 16 min.", "r²SCAN relaxation, 5 runs (spin-polarised): from 66 s (7 atoms, 392 k-points, 7 steps) to 6.8 min (7 atoms, 192 k-points, 10 steps) on 16 vCPUs, summing to 17 min.", "r²SCAN single point, with its SCF unconverged (7 atoms, 196 k-points, spin-polarised, light settings): 6.0 min on 4 vCPUs (Intel Xeon).", "r²SCAN relaxation, with its SCF unconverged, 3 runs (spin-polarised): from 23 s (7 atoms, 192 k-points) to 70 s (14 atoms, 98 k-points) on 16 vCPUs, summing to 2.2 min.", "r²SCAN single point with band energies (7 atoms, 324 k-points, bands at 308 k-points, spin-polarised): 3.4 min on 16 vCPUs (Intel Xeon).", "r²SCAN single point with band energies, 2 runs (7 atoms, spin-polarised): 4.5 min (108 k-points, bands at 13 k-points) and 6.9 min (324 k-points, bands at 5 k-points) on 4 vCPUs (Intel Xeon).", "r²SCAN+SOC single point with band energies, 2 runs (7 atoms, 108 k-points): 1.9 min (bands at 13 k-points) and 3.5 min (with a search for the band edges over many further k-points) on 16 vCPUs (Intel Xeon).", "r²SCAN+SOC single point with band energies, 2 runs (7 atoms, 108 k-points): 7.3 min (bands at 13 k-points) and 12 min (with a search for the band edges over many further k-points) on 4 vCPUs (Intel Xeon).", "Together these used 17 vCPU-hours."]}}